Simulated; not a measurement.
{"formula": "LaPt2O4", "space_group": "I4_1/a", "property": "band gap", "method": {"name": "HSE06, without phonons or spin–orbit coupling", "program": "dft", "known_error": "In our tests HSE06 closed several narrow gaps, of up to 0.3 eV, and an optical one of 0.75 eV. A zero can also be false where the real crystal has a lower symmetry."}, "notes": ["The calculation keeps the crystal's symmetry, so it could miss a gap that needs orbitals or charges to order, or atoms to pair."], "structure": {"origin_choice": 2, "cell": {"a": 5.948, "c": 10.41}, "sites": [["La", "4a", 0, 0.25, 0.125], ["Pt", "8d", 0, 0, 0.5], ["O", "16f", 0.153, 0.0444, 0.3281]], "relaxed_in": "r²SCAN", "starting_structure": "a guess, made by putting other elements into another crystal's structure, and relaxing or resizing it with learned potentials"}, "values": {"band_gap_eV": 0.0, "band_gap_with_spin_orbit_eV": null}, "ground_state": {"method": "r²SCAN", "program": "dft", "energy_above_hull_meV_per_atom": 0, "band_gap_eV": 0.0, "band_gap_with_spin_orbit_eV": 0.0, "magnetic_order": "none"}, "notes_on_the_results": {"notes": ["HSE06 with spin–orbit coupling wasn't run, since so plain a metal would have no gap with it either."]}, "run_times": {"this_property": ["HSE06 single point with band energies (14 atoms, 75 k-points, bands at 7 k-points): 27 s on 16 vCPUs (AMD EPYC).", "HSE06 single point (14 atoms, 75 k-points): 17 s on 16 vCPUs (AMD EPYC).", "Together these used 12 vCPU-minutes."]}}